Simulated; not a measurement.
{"formula": "CdPdH2F8", "space_group": "C2/m", "property": "band gap", "method": {"name": "HSE06, without phonons or spin–orbit coupling, but for the values that name the coupling", "program": "dft", "known_error": "We have no test on such crystals, and in our tests on nine compounds of Pd, Pt or Ir without moments, none an oxide, fluoride or chloride, HSE06 missed the measured gap by 0.3 eV on average, either way."}, "notes": ["If this gap lies between the filled and the empty d levels of Pd, excitations within that shell can absorb light far below it.", "HSE06's band edges were sought on its k-mesh, at points where the ground state's bands lie at or near their edges, and where its own levels pointed to a narrower gap. So a place that symmetry doesn't fix is usually taken from those bands, and is only rough.", "Coordinates of k are in the reciprocal axes of the conventional cell."], "structure": {"cell": {"a": 8.07, "b": 5.546, "c": 6.524, "beta": 93.85}, "sites": [["Cd", "2a", 0, 0, 0], ["Pd", "2c", 0, 0, 0.5], ["H", "4i", 0.2752, 0, 0.7724], ["F", "4i", 0.236, 0, 0.554], ["F", "4i", 0.2755, 0, 0.9245], ["F", "8j", 0.0119, 0.2297, 0.2817]], "relaxed_in": "r²SCAN+rVV10", "starting_structure": "a calculated one from the Alexandria database"}, "values": {"band_gap_eV": 4.14, "gap_type": "indirect", "valence_top_at": "zone-boundary point k = (1, 0, 0)", "conduction_bottom_at": "zone-boundary point k = (0.5, 0.5, −0.5)", "least_direct_gap_eV": 4.35, "least_direct_gap_at": "near k = (1, 0.22, −0.5)", "band_gap_with_spin_orbit_eV": 4.13}, "ground_state": {"method": "r²SCAN+rVV10", "program": "dft", "energy_above_hull_meV_per_atom": 48, "band_gap_eV": 2.35, "magnetic_order": "none"}, "notes_on_the_results": {"notes": ["The gap with spin–orbit coupling is HSE06's, less the 0.01 eV that the coupling takes from the gap in r²SCAN on this structure."]}, "run_times": {"this_property": ["HSE06 single point with band energies (12 atoms, 75 k-points, bands at 7 k-points): 19 s on 16 vCPUs (Intel Xeon).", "r²SCAN single point, 2 runs (12 atoms): 7 s (60 k-points) and 27 s (288 k-points) on 4 vCPUs (Intel Xeon).", "r²SCAN single point with band energies (12 atoms, 60 k-points, bands at 150 k-points): 13 s on 16 vCPUs (Intel Xeon).", "r²SCAN single point with band energies, 2 runs (12 atoms, 60 k-points): 17 s (bands at 40 k-points) and 19 s (bands at 53 k-points) on 4 vCPUs (Intel Xeon).", "r²SCAN+SOC single point with band energies (12 atoms, 60 k-points, with a search for the band edges over many further k-points): 11 s on 16 vCPUs (Intel Xeon).", "Together these used 16 vCPU-minutes.", "Of these, the runs added for a study of the band edges with spin–orbit coupling (methods run: r²SCAN, r²SCAN+SOC) used 11 vCPU-minutes.", "A calculation may also rest on runs that weren't added for it."]}}